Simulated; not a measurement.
{"formula": "Ba2As2O7", "space_group": "P-1", "property": "relaxed structure and formation energy", "method": {"name": "r²SCAN", "program": "dft", "known_error": "On oxides and halides in our tests, it missed measured formation enthalpies by 0.07 eV per atom and volumes by 1% on average. Its competing phases and elements may have used one too. Put on one zero, their energies agreed within 0.13 meV per atom in nine of ten, but about one magnetic run in fifty ended in another state."}, "notes": ["A learned potential took the relaxation's first steps, and DFT finished it. No distortion of lower symmetry was looked for, except any that an order of spins or orbitals brings, so the crystal may be unstable against one.", "The hull is built from a list of measured and predicted phases of these elements, in the same method. Most of those were relaxed by a learned potential and then loosely by DFT, which in a few left the potential's cell as it was.", "A label such as Ba1 counts that element's sites, in the structure's order.", "The formation energy is relative to bcc Ba, black As (not its usual form) and O₂ molecules.", "The gap in r²SCAN is typically 20 to 30% too narrow, by our tests."], "structure": {"cell": {"a": 7.419, "b": 7.428, "c": 13.404, "alpha": 86.84, "beta": 82.93, "gamma": 89.55}, "sites": [["Ba", "2i", 0.1249, 0.1494, 0.3615], ["Ba", "2i", 0.2667, 0.2637, 0.6524], ["Ba", "2i", 0.2848, 0.8294, 0.8606], ["Ba", "2i", 0.3334, 0.5864, 0.1565], ["As", "2i", 0.1936, 0.3408, 0.9135], ["As", "2i", 0.2014, 0.0743, 0.1075], ["As", "2i", 0.2012, 0.6826, 0.4105], ["As", "2i", 0.3995, 0.7323, 0.6044], ["O", "2i", 0.025, 0.0139, 0.1925], ["O", "2i", 0.0237, 0.8156, 0.4474], ["O", "2i", 0.0318, 0.4262, 0.8502], ["O", "2i", 0.0868, 0.2072, 0.019], ["O", "2i", 0.1324, 0.5069, 0.3535], ["O", "2i", 0.2553, 0.8939, 0.6461], ["O", "2i", 0.285, 0.5986, 0.5234], ["O", "2i", 0.3047, 0.9036, 0.0495], ["O", "2i", 0.319, 0.4993, 0.9573], ["O", "2i", 0.3343, 0.2017, 0.846], ["O", "2i", 0.3388, 0.21, 0.1601], ["O", "2i", 0.3619, 0.802, 0.3381], ["O", "2i", 0.4075, 0.1992, 0.4615], ["O", "2i", 0.422, 0.5827, 0.7006]], "relaxed_in": "r²SCAN", "before_relaxation": {"source": "a calculated one from the Materials Project", "space_group": "P-1", "cell": {"a": 7.44, "b": 7.456, "c": 13.447, "alpha": 86.55, "beta": 82.81, "gamma": 89.57}, "sites": [["Ba", "2i", 0.1248, 0.1505, 0.3607], ["Ba", "2i", 0.2627, 0.2646, 0.6534], ["Ba", "2i", 0.2878, 0.8303, 0.8602], ["Ba", "2i", 0.334, 0.5873, 0.1573], ["As", "2i", 0.1929, 0.3419, 0.9141], ["As", "2i", 0.199, 0.0742, 0.1076], ["As", "2i", 0.2021, 0.6839, 0.4111], ["As", "2i", 0.4004, 0.733, 0.6042], ["O", "2i", 0.0225, 0.0106, 0.1928], ["O", "2i", 0.025, 0.8174, 0.4481], ["O", "2i", 0.0323, 0.4285, 0.8495], ["O", "2i", 0.0843, 0.2076, 0.0194], ["O", "2i", 0.1307, 0.509, 0.3543], ["O", "2i", 0.2553, 0.8939, 0.6463], ["O", "2i", 0.2856, 0.5991, 0.524], ["O", "2i", 0.3054, 0.9051, 0.0496], ["O", "2i", 0.3187, 0.5, 0.9581], ["O", "2i", 0.3345, 0.2028, 0.847], ["O", "2i", 0.3351, 0.2108, 0.1608], ["O", "2i", 0.3638, 0.8028, 0.3378], ["O", "2i", 0.406, 0.1987, 0.4625], ["O", "2i", 0.4237, 0.5834, 0.7011]]}}, "values": {"formation_energy_eV_per_atom": -2.28, "energy_above_hull_meV_per_atom": 0, "cohesive_energy_eV_per_atom": 4.98, "band_gap_eV": 4.4, "gap_is_direct": false, "least_direct_gap_eV": 4.42, "density_g_per_cm3": 4.87, "volume_Å3_per_atom": 16.64, "magnetic_order": "none", "dimensions_of_bonding": 3, "is_polar": false, "nearest_neighbours_Å": {"As–O": 1.66, "Ba–O": 2.64}, "neighbours": {"Ba1": "8 O at 2.65 to 3.12 Å", "Ba2": "10 O at 2.71 to 3.43 Å [1 more O at 3.94 Å]", "Ba3": "9 O (8 at 2.64 to 3.02 and 1 at 3.57 Å) [1 more O at 3.79 Å]", "Ba4": "9 O at 2.71 to 3.02 Å", "As1, As2, As3 and As4": "4 O at 1.66 to 1.80 Å [AsO₄ tetrahedron, angles 100 to 116°]", "O1 and O5": "1 As at 1.66 to 1.67 Å and 3 Ba (2 at 2.65 to 2.90 and 1 at 3.41 to 3.43 Å)", "O2, O6, O9, O10, O11 and O14": "1 As at 1.67 to 1.68 Å and 3 Ba at 2.69 to 3.02 Å", "O3": "1 As at 1.66 Å and 3 Ba (1 at 2.72, 1 at 3.27 and 1 at 3.57 Å)", "O4 and O7": "2 As at 1.79 to 1.80 Å (125 to 126° apart) and 1 Ba at 2.94 to 3.02 Å", "O8 and O13": "1 As at 1.66 Å and 2 Ba at 2.64 to 2.71 Å", "O12": "1 As at 1.67 Å and 3 Ba (1 at 2.81, 1 at 3.02 and 1 at 3.12 Å)"}, "shortest_distances_of_other_pairs_Å": {"Ba–As": 3.46}, "lowest_mixture_of_other_formulas": [{"formula": "Ba3(AsO4)2", "space_group": "R-3m", "share_of_atoms": 0.591, "formation_energy_eV_per_atom": -2.524, "structure_is_from": "the Materials Project"}, {"formula": "BaAs2O6", "space_group": "P6_3/mcm", "share_of_atoms": 0.409, "formation_energy_eV_per_atom": -1.915, "structure_is_by_analogy": true}], "energy_above_that_mixture_meV_per_atom": -5}, "notes_on_the_results": {"notes": ["Through its 8 to 10 O, each Ba shares faces with 1 to 3 Ba, edges with 3 to 4 Ba and 2 to 3 As, and corners with 2 to 4 Ba and 4 to 5 As. Through their 4 O, As1 and As3 each share edges with 3 Ba, and corners with 4 Ba and 1 As (As–O–As 125 to 126°). Through their 4 O, As2 and As4 each share edges with 2 Ba, and corners with 5 Ba and 1 As (As–O–As 125 to 126°).", "Learned potentials relaxed some other structures of this formula and put them higher, and DFT didn't calculate them. The nearest is in space group C2/m, and is estimated to lie about 80 meV per atom higher.", "The relaxed crystal is itself among the listed phases, one from the Materials Project, and the Materials Project or the COD lists a sample in its space group.", "No moments survive from a start with parallel spins.", "The band gap is indirect, from a point near k = (0.22, 0.07, −0.33) to Γ. At their nearest, the two edges' k-points lie 0.27 Å⁻¹ apart. The least direct gap lies at Γ. Here k is in the reciprocal axes of the conventional cell."]}, "run_times": {"relaxation_and_ground_state": ["The learned potential PET-MAD, first guess at the structure, which DFT may not use (44 atoms): 19 s on 4 vCPUs (AMD EPYC).", "r²SCAN single point (44 atoms, 18 k-points, spin-polarised): 5 s on one H100 GPU.", "r²SCAN single point (44 atoms, 60 k-points): 85 s on 4 vCPUs (Intel Xeon 6975P-C).", "r²SCAN relaxation (44 atoms, 18 k-points, 7 steps): 28 s on 16 vCPUs (Intel Xeon).", "r²SCAN single point with band energies (44 atoms, 18 k-points, bands at 95 k-points): 4 s on one H100 GPU.", "r²SCAN single point with band energies (44 atoms, 18 k-points, bands at 22 k-points): 28 s on 4 vCPUs (AMD EPYC 9R05).", "Together these used 16 vCPU-minutes and 9 s of an H100."]}}